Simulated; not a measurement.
{"formula": "BiSb3Te6", "space_group": "R-3m", "property": "core-level shift in X-ray photoemission", "of": {"line": "Bi 4f", "reference": "bismuth, in space group 166"}, "method": {"name": "r²SCAN without spin–orbit coupling, with a core electron taken out of one atom in a supercell of 80 atoms, and the valence electrons relaxed (ΔSCF). Our own script subtracts the reference crystal's result", "program": "VASP 6.6.1, with our DFT code and pydefect 0.10.1 for a charged supercell's images", "known_error": "In our tests on 31 lines of mostly covalent crystals with a gap and no oxygen or halogen, it missed the measured shifts by 0.3 eV on average, usually too high, and by about 0.9 in diamond, AlN and ZnS, while in ionic oxides most shifts were about 1 eV too high."}, "notes": ["The hole leaves the supercell charged. The screening part includes a correction of +0.05 eV for its periodic images, with the electrons' permittivity of 22.9 to 38.4 that our DFT code gives in r²SCAN.", "Counted from the valence band's top, as the known error's measurements of such crystals are too, a shift tells as much of that top as of the atom's charge. Counted from the Fermi level, as most spectra are, the line would lie higher by up to that top's real distance from the conduction band. The top is r²SCAN's, whose error differs between kinds of state, so a small shift between two crystals with unlike tops may be the functional's.", "If the valence band's top is mainly of the p states of Te, spin–orbit coupling would raise it, and the shift with it, by tenths of an eV.", "A positive shift is a higher binding energy than the reference's. The initial-state part is from the level's depth in the ground state, and the screening part is positive where the hole is screened less well than in the reference. Satellites, vibrations and surfaces are left out.", "The level's depth is from the crystal's own cell, and the screening part from two runs of the supercell with the same settings, with the hole and without. There the hole's atom is a species of its own, and the others may have softer PAW files.", "The reference was calculated at its measured structure.", "The remaining notes are on the crystal's structure and ground state.", "The ground state's band edges weren't searched for again with spin–orbit coupling, so its gap with that may be too wide. The ground state's two gaps alone don't show whether spin–orbit coupling has inverted the bands.", "Without spin–orbit coupling, the gap in r²SCAN+rVV10 of a compound of Pb, Bi or Po can be far wider than the real one, as it is in PbTe and Bi₂Te₃.", "With spin–orbit coupling a gap in r²SCAN+rVV10 is usually too narrow, unless the bands are inverted, so it needn't be nearer the real one than the gap without."], "caution": "Some of these results are doubtful; see the notes after them.", "values": {"binding_energy_from_the_valence_band_top_eV": 157.77, "binding_energy_shift_eV": 0.77, "initial_state_part_eV": 0.7, "screening_part_eV": 0.06, "counted_from": "the valence band's top", "reference_counted_from": "the Fermi level"}, "structure": {"cell": {"a": 8.628, "c": 31.106}, "sites": [["Bi", "6c", 0, 0, 0.3984], ["Sb", "18h", 0.1659, 0.8341, 0.9363], ["Te", "3a", 0, 0, 0], ["Te", "6c", 0, 0, 0.2162], ["Te", "9e", 0.5, 0, 0], ["Te", "18h", 0.1621, 0.8379, 0.1192]], "relaxed_in": "r²SCAN+rVV10", "starting_structure": "an ordered model of a disordered alloy, made by putting other elements into a structure from the Materials Project or the Crystallography Open Database and relaxing it with the learned potential PET-OMat"}, "ground_state": {"method": "r²SCAN+rVV10", "program": "our DFT code", "energy_above_hull_meV_per_atom": 0, "magnetic_order": "none"}, "notes_on_the_results": {"notes": ["In the supercell of the reference, bismuth, the hole raises the Fermi level by 0.3 eV, so these energies may all be too low by up to that much."]}, "run_times": {"this_property": ["Our DFT code, r²SCAN DFPT permittivity and Born charges with their ground state (20 atoms, 4×4×4 k-mesh, 7×7×7 k-mesh for the density and further k-points of its own for the field's response): 8.6 min on 16 vCPUs (AMD EPYC).", "pydefect, image-charge correction: 2 s on 4 vCPUs (AMD EPYC).", "Its runs, timed or not, include those on its reference."]}}